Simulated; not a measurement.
{"formula": "VHSe", "space_group": "P2_1/m", "property": "plasma frequency and Fermi velocity", "method": {"name": "r²SCAN+rVV10", "program": "The DFT code and BoltzTraP2 26.3.1", "known_error": "In our tests on 28 metals, its plasma frequencies missed the measured ones by 13% in the median and were mostly too high, most of all in the magnets Fe and FeSn, at 1.7 and 2.6 times the measured."}, "notes": ["The sums over the Fermi surface are at 300 K, without spin–orbit coupling. The plasma frequency is Drude's, unscreened. All electrons are taken to have one mean free path λ, which isn't calculated. Correlations that make electrons heavier are left out."], "caution": "Some of these results are doubtful; see the notes after them.", "structure": {"cell": {"a": 4.549, "b": 3.061, "c": 6.289, "beta": 101.74}, "sites": [["V", "2e", 0.24, 0.25, 0.001], ["H", "2e", 0.6381, 0.25, 0.1285], ["Se", "2e", 0.8159, 0.25, 0.7064]], "relaxed_in": "r²SCAN+rVV10", "starting_structure": "a calculated one from the Alexandria database"}, "values": {"plasma_frequency_eV": 0.95, "rms_fermi_velocity_1e5_m_per_s": 2.13, "resistivity_times_mean_free_path_1e-16_ohm_m2": 126, "lowest_plasma_frequency_eV": 0.42, "highest_plasma_frequency_eV": 1.26, "resistivity_times_mean_free_path_along_best_axis_1e-16_ohm_m2": 77.9, "resistivity_times_mean_free_path_along_worst_axis_1e-16_ohm_m2": 465}, "ground_state": {"method": "r²SCAN+rVV10", "program": "dft", "energy_above_hull_meV_per_atom": 199, "magnetic_order": "none"}, "notes_on_the_results": {"notes": ["The plasma frequency is 1.26 eV along b, 0.97 at 4° from a and 0.42 at 4° from the normal to the ab plane, with a root mean square of 0.95. On their own k-mesh, these sums have 0.11 states per eV and atom at the Fermi level.", "The resistivity times λ is 77.9 × 10⁻¹⁶ Ω m² along b, 114 at 3° from a and 465 at 3° from the normal to the ab plane, with a harmonic mean of 126.", "A check of the slopes at some points suggests that the interpolation makes the plasma frequency about 4% too low.", "In this method it has few carriers, whose number rests on a slight overlap of the bands, so these figures are only rough.", "The remaining notes are on the crystal's structure and ground state.", "The ground state's bands, in r²SCAN+rVV10, touch or overlap only slightly, and that functional can close a real gap."]}, "run_times": {"this_property": ["r²SCAN+rVV10 single point with band energies, 14 runs (6 atoms, 490 k-points): from 6 s (bands at 320 k-points) to 39 s (bands at 2,688 k-points) on 16 vCPUs (Intel Xeon), summing to 3.9 min.", "BoltzTraP2, band interpolation and Boltzmann transport, 3 runs (6 atoms, 3 bands): from 3 s (232 irreducible k-points) to 11 s (1,702 irreducible k-points) on 4 vCPUs (Intel Xeon), summing to 17 s.", "BoltzTraP2, band interpolation and Boltzmann transport, 2 runs (6 atoms, 3 bands): 51 s (4,800 irreducible k-points) and 9.1 min (13,440 irreducible k-points) on 32 vCPUs (Intel Xeon).", "Together these used 6.4 vCPU-hours."]}}